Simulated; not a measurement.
{"formula": "MgHg2Se3", "space_group": "Imm2", "property": "point defect", "of": {"defect": "Se vacancy", "site": ["Se", "4d", 0, 0.1619, 0.2479]}, "method": {"name": "DD-RSH-CAM supercell at one k-point, with the atoms held where r²SCAN+rVV10 left them after a search in PBEsol, and corrected for its size", "program": "VASP 6.6.1, with our DFT code for the band gap and the permittivities, and pydefect 0.10.1 for the correction", "known_error": "Seven anion vacancies' levels were 0.2 eV from measured ones on average."}, "notes": ["Those differ slightly, which adds to the error of any difference between the runs, and can by itself fail a check.", "Only the nearest neighbours are listed, so longer bonds may be left out."], "caution": "Some of these results are doubtful; see the notes after them.", "values": {"host_band_gap_eV": 1.33, "stable_charges": [2, 0], "further_charges_may_be_stable": true, "transition_levels": [{"charges": "+2/0", "above_valence_band_eV": 1.26, "below_conduction_band_eV": 0.07}]}, "structure": {"cell": {"a": 4.314, "b": 12.865, "c": 6.041}, "sites": [["Mg", "2a", 0, 0, 0], ["Hg", "4d", 0, 0.3343, 0.0058], ["Se", "2b", 0, 0.5, 0.2712], ["Se", "4d", 0, 0.1619, 0.2479]], "relaxed_in": "r²SCAN+rVV10", "starting_structure": "a calculated one from the Alexandria database"}, "ground_state": {"method": "r²SCAN+rVV10", "program": "our DFT code", "energy_above_hull_meV_per_atom": 36, "magnetic_order": "none"}, "notes_on_the_results": {"notes": ["Charges from +2 to 0 were calculated, in a supercell of 48 atoms whose images lie 10.5 Å apart. There, at one mean-value k-point, away from Γ, VASP relaxed nine defect structures with PBEsol, and then, with r²SCAN+rVV10, the best at each charge that the defect held. A relaxation stops, often at its first step in the second functional, once it is predicted to gain under 4 meV more in the first or 8 meV in the second, and that gain is counted. One that runs out of steps may have up to 50 meV left. The size correction (after Kumagai and Oba) uses a static permittivity of 14.3 to 16.9 by axis, from our DFT code's perturbation theory with r²SCAN. That functional gives this crystal a direct gap of only 0.53 eV, so the permittivity is a rough one, from a coarse k-mesh that avoids the points of high symmetry. Of two sites it is on the one that is lowest at a charge of +2, by 0.36 eV in PBEsol. Its other charges were started only there, and on another site its levels may differ.", "VASP then ran DD-RSH-CAM on three of the defect's structures and on the perfect cell, with the atoms held. Those are the states that were stable in r²SCAN or might become so, and the hybrid hasn't tested any other charge. The valence-band top is the perfect cell's highest level, moved by r²SCAN's step from its k-point to the true top, and the gap of 1.3 eV is DD-RSH-CAM's by our DFT code. These values leave out spin–orbit coupling, which narrows the ground state's gap by 0.08 eV. DD-RSH-CAM's share of exact exchange falls from 100% at short range to 12% at long range, which is the inverse of the crystal's electronic permittivity, and is half way between at 0.4 Å.", "As the Fermi level rises through the gap, the defect's charge goes from +2 to 0. (+2/0) lies 1.26 eV above the valence-band top and 0.07 eV below the conduction-band bottom. It takes more than one electron at once, but there the charge +1 lies 0.05 eV higher by a hydrogen-like estimate, so near that a negative U isn't shown. No negative state was found to be stable in the gap.", "Counting from the valence-band top, the study from r²SCAN+rVV10's energies, in HSE06's gap of 1.0 eV, has (+2/0) at 0.72 eV. That puts (+2/0) 0.25 eV below HSE06's conduction-band bottom.", "At a charge of +2, its nearest Mg (at first 2.57 Å away) moves about 0.65 Å outwards, and its 3 nearest Hg (at first 2.66 Å away) move about 0.65 Å outwards. At a charge of 0, one Hg atom nearby moves 1.6 Å towards the site, and then has 1 Mg at 2.82 Å and 3 Se at 3.23 to 3.26 Å.", "No run was made at a negative charge, since the search stops where PBEsol shows no level of the defect's own for more electrons, so such a state isn't ruled out.", "The remaining notes are on the crystal's structure and ground state.", "In r²SCAN+rVV10, a gap as narrow as this crystal's is often half the real one, or less."]}, "run_times": {"this_property": ["Our DFT code, r²SCAN DFPT permittivity and Born charges with their ground state (6 atoms, 240 k-points, further k-points of its own for the field's response): 74 s on 16 vCPUs (Intel Xeon).", "Our DFT code, RPA@r²SCAN dielectric matrix at one q-point with its ground state (6 atoms, 9 k-points, 699 empty bands, 150 eV screening cutoff): 27 s on 16 vCPUs (AMD EPYC).", "Our DFT code, DD-RSH-CAM single point (6 atoms, 135 k-points): 44 s on 16 vCPUs (AMD EPYC).", "Our DFT code, r²SCAN single point, 2 runs (6 atoms): 7 s (72 k-points) and 12 s (240 k-points) on 4 vCPUs (Intel Xeon 6975P-C).", "Our DFT code, r²SCAN single point with band energies, 2 runs (6 atoms, 135 k-points): 13 s (bands at 4 k-points) and 34 s (bands at 136 k-points) on 4 vCPUs.", "Our DFT code, HSE06 single point (6 atoms, 135 k-points): 59 s on 16 vCPUs (AMD EPYC).", "Our DFT code, r²SCAN single point with band energies (6 atoms, 135 k-points, bands at 4 k-points): 7 s on 4 vCPUs (AMD EPYC).", "Our DFT code, r²SCAN DFPT permittivity and Born charges with their ground state (6 atoms, 48 k-points): 3.3 min on 4 vCPUs (Intel Xeon 6975P-C).", "Our DFT code, r²SCAN DFPT Γ-point phonons with their ground state (6 atoms, 48 k-points): 7.2 min on 4 vCPUs (AMD EPYC).", "pydefect, finite-size charge corrections, 12 runs: 2 to 3 s each on 4 vCPUs, summing to 29 s.", "Its runs, timed or not, include those on the perfect crystal, and the semilocal search for the defect's structures."]}}